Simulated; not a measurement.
{"step": "BH3* → BH2* + H*", "covered_by": "(CH3)3CN*, 5 in the cell, or 3.0 a nm²", "face": "Mo(321)", "about": "Part of a network of reactions for the thermal atomic layer deposition of Mo on itself. The slab was cut from the crystal at rev-vdW-DF2's lattice (a = 3.149 Å), and is 8.2 Å thick, with its lowest 45% of atoms held. It has narrow (110) terraces, between close-packed steps. In rev-vdW-DF2's tests of this slab with Cl, CO and an adatom, a finer k-mesh than the energies' moved an energy of adsorption by up to 0.02 eV (0.9%), a wider cell (where the site was the same) by 0.010 eV (0.5%), and more held layers by 0.007 eV (0.4%), where the percentages are of those energies' mean size.", "method": "Plane-wave PAW DFT in our DFT code. rev-vdW-DF2 made the structures and vibrations, from starts that learned potentials proposed, and r²SCAN+rVV10, optB88-vdW and RPBE are single points on those structures. optB88-vdW is close kin to rev-vdW-DF2, so their agreement shows little. RPBE has no dispersion, so it binds large fragments too weakly, to the slab and to each other. A star marks what is adsorbed. Energies are electronic, with no zero-point energy unless they say so. PET-MAD ran with D3 dispersion. The slab is Mo99, with its lowest 45 atoms held, in a cell of 1.67 nm² by 25 Å, with a dipole correction. Its k-mesh is 2×2 shifted for structures and 2×2 shifted for energies, which are extrapolated from a Gaussian smearing of 0.2 eV. Each energy had a search for lower electronic states. rev-vdW-DF2's also tested for a magnet, and the other methods have spin only where it found one. In a bond or a structure the slab's atoms are marked (s) and the layer's (l), and z is from the slab's highest atom under the layer alone. Atoms count as bonded within 1.22 times the sum of their covalent radii plus 0.1 Å, and hollows of different stacking aren't told apart. Wavenumbers are with the slab held still, so by the reduced mass the stretch of a bond to one of its atoms is too low, by up to about half where that atom is much the lighter. The layer is held still too, so the stretch of a heavy atom's bond to one of its light atoms can be several times too low. The layer's copies are spectators, and whatever the equation names is added to them. Every structure has that same count, which stay whole on the slab but are arranged anew, and its energy is taken against the layer alone, as its own search arranged it, which needn't be the lowest way. What is added can squeeze the spectators into the rest of a small cell, which can cost more than on a wide face at this coverage. Only a metal atom that is added, bare or in a complex, may bond to spectators, and not if one of its ligands is their like. Any other bond to one counts as another species, and so as another step. Whether such a layer would form, or last at a process's temperature, isn't tested here. Each reactant and product is at its lowest found, in a cell of its own with the whole layer.", "the_layer_alone_in_rev-vdW-DF2": {"copies_by_their_bonds": {"N to 3 Mo": 4, "N to 2 Mo": 1}}, "search": "The learned potential PET-MAD began 18 scans and 40 guesses with the bonds half made, tried tops in 64 further arrangements of the spectators, and refined the lowest. DFT tried 3 of its lowest paths, and a lower one may exist. Moves between sites, of the spectators too, are taken to be faster than the step.", "known_errors": ["Against 15 barriers of small molecules on Ru, Rh, Ir and NiAl, derived from measurements (three are those of functionals that match molecular beams, one of them RPBE), the mean absolute error was 0.41 eV (46% of the mean size) in rev-vdW-DF2, 0.50 (55%) in r²SCAN+rVV10, 0.35 (39%) in optB88-vdW and 0.16 (18%) in RPBE. On average rev-vdW-DF2 put the 7 from the gas 0.56 eV (77%) too low, the 5 splittings on the surface 0.29 eV (31%) too low and the 3 recombinations 0.28 eV (22%) too high. In rev-vdW-DF2, 29 differences between them of over 0.2 eV (0.87 on average) were 58% off, and 86% had the right sign. So rev-vdW-DF2 missed our pass mark (0.2 eV and 25%, with differences under 50% off and 85% right in sign). RPBE met it. Trends between faces are barely tested. No measured case had a halogen, a precursor or a large ligand, or was on Mo or a silicide.", "That check is of clean faces. Among spectators only two values were checked, water's binding among O on Ru and CO's barrier to burning among O on Rh (with 0.44 of a layer, against the measured 0.5), and the mean absolute error was 0.18 eV (20% of the mean size) in rev-vdW-DF2, 0.33 (37%) in r²SCAN+rVV10, 0.18 (21%) in optB88-vdW and 0.27 (30%) in RPBE. These are too few for a pass.", "A lower arrangement may exist. A fragment that is no step's reactant has seldom had such a start.", "Of 161 random states and tops on covered faces, a search twice as long from another seed found one lower by over 0.1 eV for 29 (18%), by 1.12 eV at most, and only a higher one for 25. It found one for 1 of the 2 that had none.", "In 14 random cases with no spin in the narrower cells, VASP's r²SCAN+rVV10 gave the saddles' heights over their two ends within 0.008 eV of this program's on average (1.0% of their mean size), and 0.04 eV at worst."], "outcome": "The top is a saddle that was converged on DFT's forces, with a negative curvature along its mode. DFT relaxations from its two sides gave the structures before and after it. Those could stop at 0.05 eV/Å, so either may be a shelf and no true minimum.", "top_above_the_reactants_eV": {"covered": {"rev-vdW-DF2": 0.01, "r²SCAN+rVV10": 0.01, "optB88-vdW": 0.03, "RPBE": 0.02, "range": "0.02 eV, of values near zero (0.02 eV without RPBE)"}, "clean": {"rev-vdW-DF2": 0.03, "r²SCAN+rVV10": 0.03, "optB88-vdW": 0.05, "RPBE": 0.04}}, "top_above_the_free_molecule_eV": {"covered": {"rev-vdW-DF2": -3.11, "r²SCAN+rVV10": -3.35, "optB88-vdW": -2.86, "RPBE": -2.33, "range": "1.02 eV, 35% of their mean size (0.49 eV without RPBE)", "signs": "agree"}, "clean": {"rev-vdW-DF2": -2.85, "r²SCAN+rVV10": -3.09, "optB88-vdW": -2.59, "RPBE": -2.25}}, "top_above_the_products_eV": {"covered": {"rev-vdW-DF2": 0.71, "r²SCAN+rVV10": 0.79, "optB88-vdW": 0.74, "RPBE": 0.75, "range": "0.08 eV, 11% of their mean size (0.08 eV without RPBE)"}, "clean": {"rev-vdW-DF2": 0.67, "r²SCAN+rVV10": 0.77, "optB88-vdW": 0.7, "RPBE": 0.74}}, "reaction_energy_eV": {"covered": {"rev-vdW-DF2": -0.69, "r²SCAN+rVV10": -0.77, "optB88-vdW": -0.71, "RPBE": -0.73, "range": "0.08 eV, 11% of their mean size (0.08 eV without RPBE)", "signs": "agree"}, "clean": {"rev-vdW-DF2": -0.64, "r²SCAN+rVV10": -0.73, "optB88-vdW": -0.65, "RPBE": -0.7}}, "rise_of_the_top_from_the_clean_face_eV": {"rev-vdW-DF2": -0.26, "r²SCAN+rVV10": -0.27, "optB88-vdW": -0.26, "RPBE": -0.08, "range": "0.19 eV, 87% of their mean size (0.01 eV without RPBE)", "signs": "agree"}, "rates": {"about": "By transition-state theory, at kT/h over the highest in free energy of the top and the two sides, with no tunnelling, diffusion or count of equivalent paths. Where two fragments meet, a constant is per site, and is to be multiplied by both coverages. The adsorbate's atoms vibrate harmonically on a rigid slab, with imaginary modes and those under 50 cm⁻¹ raised to that, which understates the entropy of what is loosely bound. They leave out the layer's own vibrations and the entropy of its arrangements.", "°C": [200, 300, 400], "forward": {"rev-vdW-DF2_zero_point_change_to_the_top_eV": -0.04, "rev-vdW-DF2_prefactor_over_the_top_at_300_°C_per_s": "9.3e+12", "log10_rate_constant_per_s": {"rev-vdW-DF2": [13.0, 13.1, 13.1], "r²SCAN+rVV10": [13.0, 13.1, 13.1], "optB88-vdW": [13.0, 13.1, 13.1], "RPBE": [13.0, 13.1, 13.1], "range": [0.0, 0.0, 0.0], "range_without_RPBE": [0.0, 0.0, 0.0]}}, "backward": {"rev-vdW-DF2_zero_point_change_to_the_top_eV": -0.03, "rev-vdW-DF2_prefactor_over_the_top_at_300_°C_per_s": "7.4e+12", "log10_rate_constant_per_s": {"rev-vdW-DF2": [5.4, 6.8, 7.8], "r²SCAN+rVV10": [4.6, 6.1, 7.2], "optB88-vdW": [5.2, 6.6, 7.6], "RPBE": [5.1, 6.5, 7.5], "range": [0.8, 0.7, 0.6], "range_without_RPBE": [0.8, 0.7, 0.6]}}, "from_the_gas": {"about": "Of an ideal gas that is trapped at every collision, and then either leaves or takes this step, on 15 sites a nm². It assumes a free way to where the path begins, which may be a ready hole in the layer, so the real chance may be orders of magnitude lower.", "collisions_per_site_and_s_at_10_Pa": [22000.0, 20000.0, 18000.0], "log10_chance_per_collision_if_the_way_in_is_free": {"rev-vdW-DF2": [0.0, 0.0, 0.0], "r²SCAN+rVV10": [0.0, 0.0, 0.0], "optB88-vdW": [0.0, 0.0, 0.0], "RPBE": [0.0, 0.0, 0.0], "range": [0.0, 0.0, 0.0], "range_without_RPBE": [0.0, 0.0, 0.0]}}}, "in_rev-vdW-DF2": {"apart": {"BH3*": "B to 4 Mo; H to 1 Mo (×3)", "BH2*": "B to 4 Mo; H to 1 Mo (×2)", "H*": "H to 2 Mo"}, "along_the_path": {"before": {"eV_against_the_top_on_the_structures_mesh": -0.01, "parting_B1–H4_Å": 1.44, "bonded": "B to 4 Mo; H to 1 Mo (×3)"}, "top": {"eV_against_the_top_on_the_structures_mesh": 0.0, "parting_B1–H4_Å": 1.67, "bonded": "B to 4 Mo; H to 1 Mo (×2); H to 2 Mo"}, "after": {"eV_against_the_top_on_the_structures_mesh": -0.31, "parting_B1–H4_Å": 2.85, "bonded": "B to 4 Mo; H to 1 Mo (×2); H to 3 Mo"}}, "at_the_top": {"bonds_to_the_slab_Å": {"B1–Mo(s)": [2.32, 2.35, 2.37, 2.38], "H2–Mo(s)": [1.99], "H3–Mo(s)": [1.98], "H4–Mo(s)": [1.85, 2.07]}, "own_bonds_Å": {"B1–H2": 1.29, "B1–H3": 1.28}, "bader_charge_e": -0.95, "bader_charges_e": {"B1": 0.45, "H2": -0.52, "H3": -0.53, "H4": -0.35}, "work_function_eV": {"the_layer_alone": 3.49, "with_it": 3.5}, "wavenumbers_cm-1": "455i 274 410 469 557 695 769 914 1315 1420 1852 1930", "to_the_nearest_spectators_Å": ["H3–H(l) 2.50", "H4–H(l) 2.56", "H2–H(l) 2.81"], "structure_Å": "B1 0.00 0.00 0.28; H2 0.43 -0.70 1.28; H3 -0.33 1.08 0.90; H4 -1.57 -0.53 0.09; Mo(s) -1.00 -1.02 -1.61; Mo(s) 1.43 0.34 -1.58; Mo(s) -0.58 1.98 -0.85; Mo(s) 1.41 -1.81 -0.04; Mo(s) -2.98 0.65 -0.87; H(l) -0.46 2.38 3.02; H(l) -3.07 0.47 1.90; H(l) 2.45 -1.00 3.22"}}, "notes": ["Some of the clean face's values are from a cell of another width."], "doubts": ["The barrier to getting through the layer from the gas has no estimate here, and may be what limits this step."], "notes_on_the_results": {"doubts": ["The top is taken against the reactant's rearranged layer too."]}, "run_times": ["a search for a fragment's layers with the learned potential PET-MAD (225 atoms): 6,111 s on 16 vCPUs (AMD EPYC).", "anneals by molecular dynamics, and relaxations with a learned potential, and not DFT (169 atoms): 160 s on one shared H100.", "relaxations with a learned potential, and not DFT (169 atoms): 2 s on one shared H100.", "rev-vdW-DF2 relaxation of a slab in our DFT code, 5 runs (169 atoms): 235 to 448 s each on 16 vCPUs (AMD EPYC).", "rev-vdW-DF2 single point on a slab in our DFT code, with a search for lower electronic states, 6 runs (169 to 173 atoms): 79 to 1,796 s each on 16 vCPUs (AMD EPYC, Intel Xeon).", "a search for a fragment's poses with the learned potential PET-MAD (103 atoms): 218 s on 16 vCPUs (Intel Xeon).", "a search for a step's saddles with the learned potential PET-MAD, 2 runs (103 to 173 atoms): 352 to 909 s each on 16 vCPUs (AMD EPYC, Intel Xeon).", "a search for a fragment's poses among spectators with the learned potential PET-MAD (173 atoms): 738 s on 16 vCPUs (AMD EPYC).", "rev-vdW-DF2 search for a saddle and its ends in our DFT code, with the learned potential PET-MAD choosing the steps (173 atoms): 1,442 s on 16 vCPUs (AMD EPYC).", "r²SCAN+rVV10 single point on a slab in our DFT code, with a search for lower electronic states, 3 runs (169 to 173 atoms): 358 to 695 s each on 16 vCPUs (AMD EPYC, Intel Xeon).", "optB88-vdW single point on a slab in our DFT code, with a search for lower electronic states, 3 runs (169 to 173 atoms): 62 to 119 s each on 16 vCPUs (AMD EPYC, Intel Xeon).", "RPBE single point on a slab in our DFT code, with a search for lower electronic states, 3 runs (169 to 173 atoms): 66 to 95 s each on 16 vCPUs (AMD EPYC, Intel Xeon).", "rev-vdW-DF2 force constants of an adsorbate by finite differences in our DFT code (173 atoms): 716 s on 16 vCPUs (AMD EPYC)."]}